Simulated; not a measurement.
{"subject": "A step of wet etching: the Hf–N bond of Hf(OH)₃–NH₂, attacked in water by H₂O₂, keeping its O–O bond, with 3 further water molecules", "context": "The cluster is a free molecule that stands for one site of the oxidised surface of a nitride of Hf, with no lattice to hold it. A metal starts with at most four neighbours here, fewer than it has in many solids, and so may react far more easily than its film. Its levels include its uptake of water, which is taken to be fast, so they aren't like for like with a nonmetal's. It can take up only the case's own few waters, which it shares with any second metal, so it may still have too few. The etchant is met in peroxide baths. Clusters and etchants are crossed systematically, so this needn't be a workable etch, and one step's rate isn't a film's etch rate.", "cluster_smiles": "[OH][Hf:1]([OH])([OH])[NH2:2]", "etchant_smiles": "[OH:3]O", "numbered_atoms": "1 is the centre, 2 leaves it, and 3 or an atom like it attacks. Protons on N, O, S and halogens are free to move, so the names are of the starting forms.", "total_charge": 0, "method": {"search": "A learned potential (OrbMol-v2), with a correction for the solvent that we fitted to DFT, searched at random for the complexes, intermediates and saddles, with protons passing directly or by way of the other molecules. It kept only paths on which the named etchant breaks the named bond, though a water may bind the centre too, and which leave the cluster's other bonds whole. So an attack by another of the molecules, on another bond or on a capping group may be faster. Most of that search ran on a quicker network that we taught to copy the potential, which then refined the lowest. A second search tried more of the waters on each metal, and other ways of sharing them and their protons, at the minima and saddles of the likelier paths, and a third did so again at those that then seemed to decide the barrier. DFT converged those that seemed clearly lower, and ωB97M-V chose among them. B3LYP-D4 binds each of a metal's ligands about 10 kJ/mol more weakly than ωB97M-V. That, and its liking for H₃O⁺, were then allowed for in choosing those forms, the paths and the side wells. All structures are closed shells, so no path by way of radicals, or of the solid's own electrons and holes, was searched.", "structures_and_vibrations": "B3LYP-D4 in PySCF, in a C-PCM continuum of water with SMD's radii (but at least 2 Å for metals), then converged the lowest candidates, followed each saddle downhill to both its ends by relaxations in short steps, and gave the vibrations, by differences of its forces. Its basis is def2-SVP on H to F, and def2-TZVP on heavier atoms without the main groups' f functions, with diffuse functions on N, chalcogens and halogens. Every structure, vibration and energy here is from DFT or beyond. ", "energies": "Final energies are single points by PySCF, in the def2-TZVPD basis with density fitting, in SMD's continuum of water at 25 °C, with SMD18's radii for Br and I and at least 2 Å for each metal. Elements past Kr have def2's scalar-relativistic core potentials, and there is no other relativity, no spin–orbit coupling and no counterpoise correction. The second continuum is C-PCM, with 1.2 times the van der Waals radii (1.32 Å for H, and at least 2.4 Å for metals) and no surface tensions. The values in a vacuum are on the same structures. There most ions with two or more negative charges don't bind their last electrons, which only the basis holds in. CCSD(T) is a composite estimate of its basis limit in a vacuum, with ωB97M-V's solvation energy added: Hartree–Fock in quadruple zeta, MP2's correlation extrapolated from triple and quadruple zeta (both by PySCF), and Psi4's DLPNO-CCSD(T) less its local MP2 in triple zeta, with its normal cut-offs, but for a tight one on pairs and looser ones on triples. The bases are jun-cc-pV(n+d)Z for H, B to F and Al to Cl, cc-pwCVnZ for the d block, and aug-cc-pwCVnZ less its highest diffuse shell for the heavier p block, with core potentials from Cu on. The d block's outer cores and the heavier p block's d shells are correlated, and other cores are frozen. On 14 small reactions of ours, the local approximation was 0.014 eV (0.6% of their mean size) from canonical CCSD(T) on average, and at most 0.04 eV (3%), and bound every complex a little too weakly.", "charges_and_bond_orders": "Charges, Wiberg's bond orders (both in intrinsic atomic orbitals) and frontier levels are ωB97M-V's in SMD. Atoms are numbered by their lines in that point's own structure, and angles are in degrees.", "free_energies": "A free energy adds to each method's energy the zero-point and thermal terms of a rigid rotor and harmonic oscillator, with Grimme's free-rotor entropy for soft modes, at 1 mol/L. Each state is the lowest arrangement that was found for it, with no symmetry number or entropy of conformers, so values are for one bond. Changes of conformer and of hydrogen bonds, the moves of protons away from an intermediate's centre or within the reactants' and products' complexes, and a metal's uptake of water are all taken to be fast.", "barriers_and_rates": "The barrier is the largest rise in free energy along the path, from the separate reactants, their complex, or any intermediate that is reached before that rise's top. B3LYP-D4, with estimated thermal terms, judges which minima off the path are so reached. But where such a minimum seemed deep enough to raise the barrier, and its way in lay within about 30 kJ/mol of that top, ωB97M-V at 25 °C settles it for all methods. Every method's barrier is along the path that is lowest by ωB97M-V, which needn't be its own lowest. Rates are Eyring's, with no tunnelling or recrossing. The continuum is that of pure water at 25 °C at every temperature, which is a rough stand-in for a hot or concentrated bath, and its own entropy is counted in the energy. Bringing molecules together costs a gas's entropy here, so a barrier from the separate reactants probably grows too fast with temperature, by roughly 15 kJ/mol in 100 K, and these rates give no reliable activation energy."}, "known_errors": "These calculations missed their check against measurements, in every method. On 31 measured rates of molecules in water, ωB97M-V's barriers are 13 kJ/mol (17%) off on average, which is over a hundredfold in rate. It orders 49 of 53 clearly different pairs of molecules' rates rightly, but its differences are about as far off as the measured ones are large. Against 19 etch rates of Si, Ge and their compounds, each taken as one site's barrier, it's 27 kJ/mol (30%) off, and orders only 16 of 21 clear pairs rightly, so it doesn't predict selectivities. Its 22 activation energies are 30 kJ/mol (51%) too low on average. No molecule tested an oxidation, fluoride's attack on Si, or any bond of Si or Ge but Si–O, and nothing tested HfO₂, ZrO₂, a low-k film or any III–V compound but AlN. For metals, ωB97M-V's barriers are 15 kJ/mol (29%) too low on average for eight exchanges on dissolved Al and Ga. Against nine etch rates of metals' oxides they are 44 (54%) too low, and order only 8 of 14 clear pairs rightly. In our own tests, three new searches in place of the one, with an earlier and less thorough way of following them up, moved 102 barriers by 4 kJ/mol (6%) on average, 13 of them by over 10, and by at most 26. Converging and vibrating the structures again in a triple-zeta basis on every atom moved 21 smaller cases' barriers by 1.2 kJ/mol (1.4%) on average, and by at most 4. The forces leave out the grid's response. Adding it, on a finer grid, moved 34 structures' free energies by 0.3 kJ/mol on average (0.4% of a typical barrier), and by at most 3.", "separate_reactants": {"about": "The zero of every level is the cluster alone at 1 mol/L, and the etchant together with its waters at 1 mol/L, each in the continuum. Its metal has taken up no more water there, so the other levels include any that it then binds.", "cluster": {"centre": "Hf2", "centre's_charge": 1.83, "centre's_neighbours": [{"atoms": "Hf2–N1", "group": "NH₂, which leaves", "length_ang": 2.054, "bond_order": 0.94, "charge": -1.02, "hydrogen_bonds_accepted": 0}, {"atoms": "Hf2–O3", "group": "OH", "length_ang": 1.99, "bond_order": 0.88, "charge": -0.87, "hydrogen_bonds_accepted": 0, "angle_from_the_leaving_atom": 107}, {"atoms": "Hf2–O4", "group": "OH", "length_ang": 1.997, "bond_order": 0.85, "charge": -0.88, "hydrogen_bonds_accepted": 0, "angle_from_the_leaving_atom": 110}, {"atoms": "Hf2–O5", "group": "OH", "length_ang": 1.996, "bond_order": 0.87, "charge": -0.88, "hydrogen_bonds_accepted": 0, "angle_from_the_leaving_atom": 108}], "highest_filled_eV": -9.414, "lowest_empty_eV": 0.663}, "etchant_with_its_waters": {"molecules": "H₂O₂ + 3 H₂O", "highest_filled_eV": -10.452}}, "mechanism": "binding first: the metal takes a new group, beside its waters or in place of one, and the bond breaks afterwards", "lowest_path_found": [{"point": "the reactants' complex", "molecules": "HfH₉NO₅ + H₂O₂ + H₂O", "free_energy_at_25_C_kJ_per_mol": {"ωB97M-V": -123.5, "PBE0-D3(BJ)": -112.7, "r²SCAN-D4": -128.4, "LC-ωPBE-D3(BJ)": -124.5, "ωB97M-V in C-PCM": -145.6}, "energy_without_thermal_terms_by_ωB97M-V_kJ_per_mol": -193.8, "centre": "Hf2", "centre's_charge": 1.7, "centre's_neighbours": [{"atoms": "Hf2–N5", "group": "NH₃, which leaves", "length_ang": 2.399, "bond_order": 0.33, "charge": -0.8, "hydrogen_bonds_accepted": 0}, {"atoms": "Hf2–O1", "group": "OH", "length_ang": 2.019, "bond_order": 0.83, "charge": -0.88, "hydrogen_bonds_accepted": 0, "angle_from_the_leaving_atom": 85}, {"atoms": "Hf2–O3", "group": "OH", "length_ang": 2.019, "bond_order": 0.83, "charge": -0.88, "hydrogen_bonds_accepted": 0, "angle_from_the_leaving_atom": 88}, {"atoms": "Hf2–O4", "group": "OH", "length_ang": 2.068, "bond_order": 0.69, "charge": -0.84, "hydrogen_bonds_accepted": 1, "angle_from_the_leaving_atom": 171}, {"atoms": "Hf2–O9", "group": "OH₂", "length_ang": 2.317, "bond_order": 0.31, "charge": -0.72, "hydrogen_bonds_accepted": 0, "angle_from_the_leaving_atom": 81}, {"atoms": "Hf2–O10", "group": "OH", "length_ang": 2.074, "bond_order": 0.66, "charge": -0.86, "hydrogen_bonds_accepted": 1, "angle_from_the_leaving_atom": 83}]}, {"point": "saddle 1", "what": "Between the two ends of its descents, Hf2–O6 forms.", "unstable_mode_per_cm": "84i", "that_mode_mostly_changes": ["Hf2–O6"], "free_energy_at_25_C_kJ_per_mol": {"ωB97M-V": -88.7, "PBE0-D3(BJ)": -72.0, "r²SCAN-D4": -92.9, "LC-ωPBE-D3(BJ)": -85.5, "ωB97M-V in C-PCM": -104.8}, "energy_without_thermal_terms_by_ωB97M-V_kJ_per_mol": -167.1, "centre": "Hf2", "centre's_charge": 1.71, "centre's_neighbours": [{"atoms": "Hf2–N5", "group": "NH₃, which leaves", "length_ang": 2.394, "bond_order": 0.34, "charge": -0.79, "hydrogen_bonds_accepted": 0}, {"atoms": "Hf2–O1", "group": "OH", "length_ang": 2.028, "bond_order": 0.81, "charge": -0.89, "hydrogen_bonds_accepted": 0, "angle_from_the_leaving_atom": 92}, {"atoms": "Hf2–O3", "group": "OH₂", "length_ang": 2.376, "bond_order": 0.28, "charge": -0.69, "hydrogen_bonds_accepted": 0, "angle_from_the_leaving_atom": 75}, {"atoms": "Hf2–O4", "group": "OH", "length_ang": 2.04, "bond_order": 0.79, "charge": -0.89, "hydrogen_bonds_accepted": 0, "angle_from_the_leaving_atom": 74}, {"atoms": "Hf2–O6", "group": "OH(O)", "length_ang": 2.994, "bond_order": 0.1, "charge": -0.43, "hydrogen_bonds_accepted": 0, "angle_from_the_leaving_atom": 136}, {"atoms": "Hf2–O8", "group": "OH", "length_ang": 2.074, "bond_order": 0.69, "charge": -0.85, "hydrogen_bonds_accepted": 1, "angle_from_the_leaving_atom": 159}, {"atoms": "Hf2–O9", "group": "OH", "length_ang": 2.087, "bond_order": 0.63, "charge": -0.89, "hydrogen_bonds_accepted": 1, "angle_from_the_leaving_atom": 87}]}, {"point": "intermediate 1", "what": "an intermediate with the bond whole, and a new group other than water on the metal", "molecules": "HfH₉NO₆ + 2 H₂O", "free_energy_at_25_C_kJ_per_mol": {"ωB97M-V": -107.9, "PBE0-D3(BJ)": -97.8, "r²SCAN-D4": -113.7, "LC-ωPBE-D3(BJ)": -108.1, "ωB97M-V in C-PCM": -127.7}, "energy_without_thermal_terms_by_ωB97M-V_kJ_per_mol": -179.7, "centre": "Hf2", "centre's_charge": 1.71, "centre's_neighbours": [{"atoms": "Hf2–N5", "group": "NH₃, which leaves", "length_ang": 2.395, "bond_order": 0.33, "charge": -0.8, "hydrogen_bonds_accepted": 0}, {"atoms": "Hf2–O1", "group": "OH", "length_ang": 2.072, "bond_order": 0.67, "charge": -0.87, "hydrogen_bonds_accepted": 1, "angle_from_the_leaving_atom": 79}, {"atoms": "Hf2–O3", "group": "OH", "length_ang": 1.997, "bond_order": 0.87, "charge": -0.86, "hydrogen_bonds_accepted": 0, "angle_from_the_leaving_atom": 92}, {"atoms": "Hf2–O4", "group": "OH", "length_ang": 2.015, "bond_order": 0.84, "charge": -0.87, "hydrogen_bonds_accepted": 0, "angle_from_the_leaving_atom": 168}, {"atoms": "Hf2–O6", "group": "OH(O)", "length_ang": 2.435, "bond_order": 0.25, "charge": -0.4, "hydrogen_bonds_accepted": 0, "angle_from_the_leaving_atom": 83}, {"atoms": "Hf2–O9", "group": "OH", "length_ang": 2.084, "bond_order": 0.66, "charge": -0.88, "hydrogen_bonds_accepted": 1, "angle_from_the_leaving_atom": 82}]}, {"point": "saddle 2", "what": "Between the two ends of its descents, H11 moves from O8 to O1 and H22 moves from O6 to O8.", "unstable_mode_per_cm": "1079i", "that_mode_mostly_changes": ["O6–H22", "O1–H11", "O8–H22", "O8–H11"], "free_energy_at_25_C_kJ_per_mol": {"ωB97M-V": -83.1, "PBE0-D3(BJ)": -79.8, "r²SCAN-D4": -102.3, "LC-ωPBE-D3(BJ)": -87.6, "ωB97M-V in C-PCM": -102.0}, "energy_without_thermal_terms_by_ωB97M-V_kJ_per_mol": -144.7, "centre": "Hf2", "centre's_charge": 1.71, "centre's_neighbours": [{"atoms": "Hf2–N5", "group": "NH₃, which leaves", "length_ang": 2.389, "bond_order": 0.33, "charge": -0.8, "hydrogen_bonds_accepted": 0}, {"atoms": "Hf2–O1", "group": "OH", "length_ang": 2.171, "bond_order": 0.5, "charge": -0.82, "hydrogen_bonds_accepted": 1, "angle_from_the_leaving_atom": 81}, {"atoms": "Hf2–O3", "group": "OH", "length_ang": 2.019, "bond_order": 0.83, "charge": -0.88, "hydrogen_bonds_accepted": 0, "angle_from_the_leaving_atom": 161}, {"atoms": "Hf2–O4", "group": "OH", "length_ang": 2.056, "bond_order": 0.72, "charge": -0.85, "hydrogen_bonds_accepted": 1, "angle_from_the_leaving_atom": 84}, {"atoms": "Hf2–O6", "group": "O(O)", "length_ang": 2.287, "bond_order": 0.36, "charge": -0.49, "hydrogen_bonds_accepted": 1, "angle_from_the_leaving_atom": 76}, {"atoms": "Hf2–O9", "group": "OH", "length_ang": 2.011, "bond_order": 0.86, "charge": -0.86, "hydrogen_bonds_accepted": 0, "angle_from_the_leaving_atom": 96}], "other_changing_bonds": [{"atoms": "O1–H11", "length_ang": 1.286, "bond_order": 0.35}, {"atoms": "O6–H22", "length_ang": 1.26, "bond_order": 0.37}, {"atoms": "O8–H11", "length_ang": 1.148, "bond_order": 0.48}, {"atoms": "O8–H22", "length_ang": 1.167, "bond_order": 0.47}], "other_imaginary_modes_counted_as_real_per_cm": ["43i"]}, {"point": "intermediate 2", "what": "an intermediate with the bond whole, and a new group other than water on the metal", "molecules": "HfH₉NO₆ + 2 H₂O", "free_energy_at_25_C_kJ_per_mol": {"ωB97M-V": -125.7, "PBE0-D3(BJ)": -112.5, "r²SCAN-D4": -136.4, "LC-ωPBE-D3(BJ)": -122.5, "ωB97M-V in C-PCM": -147.1}, "energy_without_thermal_terms_by_ωB97M-V_kJ_per_mol": -205.0, "centre": "Hf2", "centre's_charge": 1.67, "centre's_neighbours": [{"atoms": "Hf2–N5", "group": "NH₃, which leaves", "length_ang": 2.401, "bond_order": 0.34, "charge": -0.79, "hydrogen_bonds_accepted": 0}, {"atoms": "Hf2–O1", "group": "OH", "length_ang": 2.083, "bond_order": 0.67, "charge": -0.86, "hydrogen_bonds_accepted": 1, "angle_from_the_leaving_atom": 156}, {"atoms": "Hf2–O3", "group": "OH", "length_ang": 2.087, "bond_order": 0.64, "charge": -0.89, "hydrogen_bonds_accepted": 1, "angle_from_the_leaving_atom": 82}, {"atoms": "Hf2–O4", "group": "OH", "length_ang": 2.036, "bond_order": 0.78, "charge": -0.9, "hydrogen_bonds_accepted": 0, "angle_from_the_leaving_atom": 81}, {"atoms": "Hf2–O6", "group": "O(O)", "length_ang": 2.089, "bond_order": 0.6, "charge": -0.52, "hydrogen_bonds_accepted": 0, "angle_from_the_leaving_atom": 119}, {"atoms": "Hf2–O7", "group": "OH(O)", "length_ang": 2.267, "bond_order": 0.33, "charge": -0.4, "hydrogen_bonds_accepted": 0, "angle_from_the_leaving_atom": 80}, {"atoms": "Hf2–O10", "group": "OH₂", "length_ang": 2.317, "bond_order": 0.33, "charge": -0.71, "hydrogen_bonds_accepted": 0, "angle_from_the_leaving_atom": 77}], "imaginary_modes_counted_as_real_per_cm": ["14i"]}, {"point": "saddle 3", "what": "Between the two ends of its descents, Hf2–O7 goes from 2.27 to 2.08 Å, H12 moves from O8 to O3 and H18 moves from O7 to O8.", "unstable_mode_per_cm": "1184i", "that_mode_mostly_changes": ["O7–H18", "O8–H18", "O3–H12", "O8–H12"], "free_energy_at_25_C_kJ_per_mol": {"ωB97M-V": -105.5, "PBE0-D3(BJ)": -102.1, "r²SCAN-D4": -131.9, "LC-ωPBE-D3(BJ)": -109.0, "ωB97M-V in C-PCM": -125.0}, "energy_without_thermal_terms_by_ωB97M-V_kJ_per_mol": -171.9, "centre": "Hf2", "centre's_charge": 1.67, "centre's_neighbours": [{"atoms": "Hf2–N5", "group": "NH₃, which leaves", "length_ang": 2.394, "bond_order": 0.34, "charge": -0.79, "hydrogen_bonds_accepted": 0}, {"atoms": "Hf2–O1", "group": "OH", "length_ang": 2.084, "bond_order": 0.68, "charge": -0.86, "hydrogen_bonds_accepted": 1, "angle_from_the_leaving_atom": 154}, {"atoms": "Hf2–O3", "group": "OH", "length_ang": 2.182, "bond_order": 0.47, "charge": -0.82, "hydrogen_bonds_accepted": 1, "angle_from_the_leaving_atom": 82}, {"atoms": "Hf2–O4", "group": "OH", "length_ang": 2.028, "bond_order": 0.81, "charge": -0.89, "hydrogen_bonds_accepted": 0, "angle_from_the_leaving_atom": 83}, {"atoms": "Hf2–O6", "group": "O(O)", "length_ang": 2.07, "bond_order": 0.64, "charge": -0.55, "hydrogen_bonds_accepted": 0, "angle_from_the_leaving_atom": 121}, {"atoms": "Hf2–O7", "group": "O(O)", "length_ang": 2.174, "bond_order": 0.45, "charge": -0.48, "hydrogen_bonds_accepted": 1, "angle_from_the_leaving_atom": 80}, {"atoms": "Hf2–O10", "group": "OH₂", "length_ang": 2.321, "bond_order": 0.33, "charge": -0.71, "hydrogen_bonds_accepted": 0, "angle_from_the_leaving_atom": 76}], "other_changing_bonds": [{"atoms": "O3–H12", "length_ang": 1.27, "bond_order": 0.37}, {"atoms": "O7–H18", "length_ang": 1.25, "bond_order": 0.39}, {"atoms": "O8–H12", "length_ang": 1.164, "bond_order": 0.47}, {"atoms": "O8–H18", "length_ang": 1.182, "bond_order": 0.45}]}, {"point": "intermediate 3", "what": "an intermediate with the bond whole, and a new group other than water on the metal", "molecules": "HfH₉NO₆ + 2 H₂O", "free_energy_at_25_C_kJ_per_mol": {"ωB97M-V": -130.0, "PBE0-D3(BJ)": -118.8, "r²SCAN-D4": -143.5, "LC-ωPBE-D3(BJ)": -127.3, "ωB97M-V in C-PCM": -143.8}, "energy_without_thermal_terms_by_ωB97M-V_kJ_per_mol": -206.8, "centre": "Hf2", "centre's_charge": 1.66, "centre's_neighbours": [{"atoms": "Hf2–N5", "group": "NH₃, which leaves", "length_ang": 2.388, "bond_order": 0.34, "charge": -0.79, "hydrogen_bonds_accepted": 0}, {"atoms": "Hf2–O1", "group": "OH", "length_ang": 2.091, "bond_order": 0.66, "charge": -0.86, "hydrogen_bonds_accepted": 1, "angle_from_the_leaving_atom": 153}, {"atoms": "Hf2–O3", "group": "OH₂", "length_ang": 2.298, "bond_order": 0.33, "charge": -0.71, "hydrogen_bonds_accepted": 0, "angle_from_the_leaving_atom": 82}, {"atoms": "Hf2–O4", "group": "OH", "length_ang": 2.022, "bond_order": 0.82, "charge": -0.88, "hydrogen_bonds_accepted": 0, "angle_from_the_leaving_atom": 86}, {"atoms": "Hf2–O6", "group": "O(O)", "length_ang": 2.058, "bond_order": 0.65, "charge": -0.57, "hydrogen_bonds_accepted": 0, "angle_from_the_leaving_atom": 121}, {"atoms": "Hf2–O7", "group": "O(O)", "length_ang": 2.083, "bond_order": 0.59, "charge": -0.55, "hydrogen_bonds_accepted": 1, "angle_from_the_leaving_atom": 79}, {"atoms": "Hf2–O10", "group": "OH₂", "length_ang": 2.325, "bond_order": 0.33, "charge": -0.71, "hydrogen_bonds_accepted": 0, "angle_from_the_leaving_atom": 75}]}, {"point": "saddle 4", "what": "Between the two ends of its descents, Hf2–N5 breaks.", "unstable_mode_per_cm": "136i", "that_mode_mostly_changes": ["Hf2–N5"], "free_energy_at_25_C_kJ_per_mol": {"ωB97M-V": -79.0, "PBE0-D3(BJ)": -71.2, "r²SCAN-D4": -93.1, "LC-ωPBE-D3(BJ)": -73.8, "ωB97M-V in C-PCM": -90.8}, "energy_without_thermal_terms_by_ωB97M-V_kJ_per_mol": -153.9, "centre": "Hf2", "centre's_charge": 1.71, "centre's_neighbours": [{"atoms": "Hf2–N5", "group": "NH₃, which leaves", "length_ang": 3.161, "bond_order": 0.08, "charge": -0.84, "hydrogen_bonds_accepted": 1}, {"atoms": "Hf2–O1", "group": "OH", "length_ang": 2.015, "bond_order": 0.83, "charge": -0.88, "hydrogen_bonds_accepted": 0, "angle_from_the_leaving_atom": 81}, {"atoms": "Hf2–O3", "group": "OH", "length_ang": 2.029, "bond_order": 0.78, "charge": -0.9, "hydrogen_bonds_accepted": 0, "angle_from_the_leaving_atom": 76}, {"atoms": "Hf2–O4", "group": "OH₂", "length_ang": 2.305, "bond_order": 0.32, "charge": -0.72, "hydrogen_bonds_accepted": 0, "angle_from_the_leaving_atom": 79}, {"atoms": "Hf2–O6", "group": "O(O)", "length_ang": 2.084, "bond_order": 0.57, "charge": -0.55, "hydrogen_bonds_accepted": 1, "angle_from_the_leaving_atom": 144}, {"atoms": "Hf2–O7", "group": "O(O)", "length_ang": 2.032, "bond_order": 0.71, "charge": -0.55, "hydrogen_bonds_accepted": 0, "angle_from_the_leaving_atom": 170}, {"atoms": "Hf2–O8", "group": "OH₂", "length_ang": 2.245, "bond_order": 0.36, "charge": -0.73, "hydrogen_bonds_accepted": 0, "angle_from_the_leaving_atom": 59}]}, {"point": "the products' complex", "molecules": "HfH₇O₇⁻ + NH₄⁺ + H₂O", "free_energy_at_25_C_kJ_per_mol": {"ωB97M-V": -111.5, "PBE0-D3(BJ)": -99.9, "r²SCAN-D4": -122.9, "LC-ωPBE-D3(BJ)": -110.4, "ωB97M-V in C-PCM": -130.4}, "energy_without_thermal_terms_by_ωB97M-V_kJ_per_mol": -188.5, "centre": "Hf2", "centre's_charge": 1.69, "centre's_neighbours": [{"atoms": "Hf2–N5", "group": "NH₄, which leaves", "length_ang": 3.883, "bond_order": 0, "charge": -0.62, "hydrogen_bonds_accepted": 0}, {"atoms": "Hf2–O1", "group": "OH₂", "length_ang": 2.357, "bond_order": 0.29, "charge": -0.72, "hydrogen_bonds_accepted": 0}, {"atoms": "Hf2–O3", "group": "OH", "length_ang": 2.109, "bond_order": 0.59, "charge": -0.91, "hydrogen_bonds_accepted": 1}, {"atoms": "Hf2–O4", "group": "OH", "length_ang": 2.056, "bond_order": 0.72, "charge": -0.86, "hydrogen_bonds_accepted": 1}, {"atoms": "Hf2–O7", "group": "O(O)", "length_ang": 2.2, "bond_order": 0.48, "charge": -0.55, "hydrogen_bonds_accepted": 1}, {"atoms": "Hf2–O9", "group": "OH", "length_ang": 2.041, "bond_order": 0.78, "charge": -0.9, "hydrogen_bonds_accepted": 0}, {"atoms": "Hf2–O10", "group": "OH", "length_ang": 2.033, "bond_order": 0.79, "charge": -0.9, "hydrogen_bonds_accepted": 0}]}], "barrier": {"at_25_C_kJ_per_mol": {"ωB97M-V": 51.0, "PBE0-D3(BJ)": 47.6, "r²SCAN-D4": 50.4, "LC-ωPBE-D3(BJ)": 53.6, "ωB97M-V in C-PCM": 56.3}, "range_over_the_methods_kJ_per_mol": 8.7, "that_range_as_percent_of_ωB97M-V's_barrier": 17, "by_ωB97M-V_it_runs": "from intermediate 3 to saddle 4", "its_parts_by_ωB97M-V_kJ_per_mol": {"energy_in_a_vacuum": 13.7, "the_continuum": 39.2, "zero_point_energy": -3.9, "thermal_enthalpy": -0.4, "minus_T_times_entropy": 2.5}, "the_same_rise_by_the_structures'_B3LYP-D4_kJ_per_mol": 46.5}, "rates": [{"celsius": 25, "barrier_by_ωB97M-V_kJ_per_mol": 51.0, "log10_of_the_rate_per_second_with_1_mol_per_L_of_etchant": {"ωB97M-V": 3.9, "PBE0-D3(BJ)": 4.5, "r²SCAN-D4": 4.0, "LC-ωPBE-D3(BJ)": 3.4, "ωB97M-V in C-PCM": 2.9}}, {"celsius": 80, "barrier_by_ωB97M-V_kJ_per_mol": 51.7, "log10_of_the_rate_per_second_with_1_mol_per_L_of_etchant": {"ωB97M-V": 5.2, "PBE0-D3(BJ)": 5.7, "r²SCAN-D4": 5.3, "LC-ωPBE-D3(BJ)": 4.8, "ωB97M-V in C-PCM": 4.5}}], "net_reaction": {"about": "That bond's reaction with the neutral reagent, between separate molecules in the continuum with no explicit water, each at 1 mol/L but for water, which is pure. Against eight measured equilibria, ωB97M-V's net reactions are 28 kJ/mol (109%) too favourable for the four in which HF replaces a borate's OH, and 6 (47%) off on average for the rest.", "smiles": "OO + [NH2][Hf]([OH])([OH])[OH] >> N + O[O][Hf]([OH])([OH])[OH]", "free_energy_at_25_C_kJ_per_mol": {"ωB97M-V": -72.8, "PBE0-D3(BJ)": -67.5, "r²SCAN-D4": -79.7, "LC-ωPBE-D3(BJ)": -69.3, "CCSD(T)": -78.5, "ωB97M-V in C-PCM": -73.5}, "energy_without_thermal_terms_by_ωB97M-V_kJ_per_mol": -81.6}, "other_saddles_or_held_points": {"about": "These are the structures' own B3LYP-D4 energies, with no thermal terms, above the reactants' complex. None is on the paths above.", "list": [{"between": ["the products' complex", "intermediate 2"], "is_a_saddle": true, "energy_kJ_per_mol": 53.4, "changing_bonds_ang": ["Hf–N 3.34"]}, {"between": ["the products' complex", "intermediate 1"], "is_a_saddle": true, "energy_kJ_per_mol": 64.5, "changing_bonds_ang": ["Hf–N 3.30"]}]}, "starts_in_the_search": 7707, "series": ["M(OH)₃–NH₂, in which what changes is the element M", "Hf(OH)₃–NH₂ with each etchant"], "structures_ang": {"the separate cluster": ["N 1.105 -0.225 -1.307", "Hf -0.264 0.081 0.194", "O -0.739 -1.718 0.900", "O 0.522 1.240 1.619", "O -1.797 1.097 -0.579", "H 1.235 0.368 -2.128", "H 1.769 -0.999 -1.350", "H -0.648 -2.032 1.810", "H 1.457 1.468 1.714", "H -2.638 0.719 -0.873"], "the reactants' complex": ["O -1.884 1.832 -1.018", "Hf -0.428 0.435 -0.973", "O -0.251 0.257 -2.976", "O -1.580 -1.237 -0.584", "N 1.065 2.311 -1.077", "O -0.378 -2.908 0.993", "O 0.826 -3.080 0.209", "O 0.183 -1.034 2.899", "O -0.393 0.989 1.277", "O 1.293 -0.562 -0.386", "H -2.120 2.575 -0.450", "H 0.375 -0.329 -3.423", "H -2.535 -1.277 -0.732", "H 2.004 2.054 -1.394", "H 1.181 2.764 -0.166", "H -0.156 0.260 1.925", "H 1.084 -2.126 -0.005", "H 0.029 -1.781 2.266", "H 1.126 -1.076 3.120", "H 0.727 3.034 -1.718", "H -1.183 1.428 1.627", "H -0.956 -2.332 0.387", "H 1.971 -0.198 0.200"], "saddle 1": ["O 1.134 1.818 1.102", "Hf 0.826 0.236 -0.129", "O -0.705 -0.222 1.629", "O 2.677 -0.043 -0.940", "N 1.998 -1.234 1.354", "O -1.854 1.569 -0.156", "O -1.959 2.239 -1.430", "O 0.404 1.341 -1.832", "O -0.282 -1.430 -0.722", "O -2.874 -0.843 -0.755", "H 0.588 2.142 1.829", "H -0.464 0.058 2.526", "H 2.852 0.446 -1.757", "H 2.801 -0.763 1.778", "H 2.376 -2.032 0.837", "H 1.442 -1.616 2.122", "H -1.929 -1.176 -0.745", "H 0.715 1.065 -2.705", "H -1.021 -1.136 1.706", "H -1.054 1.990 -1.804", "H -0.018 -1.822 -1.567", "H -2.336 0.710 -0.320", "H -3.315 -1.296 -0.021"], "intermediate 1": ["O 1.042 -1.415 0.275", "Hf 0.060 -0.090 1.530", "O 1.456 0.366 2.883", "O -1.016 -1.437 2.572", "N 1.024 1.408 -0.070", "O -1.643 -0.380 -0.186", "O -2.764 0.514 -0.011", "O 1.603 -1.033 -2.297", "O -1.230 1.522 1.818", "O -0.784 0.180 -2.576", "H 0.938 -2.359 0.466", "H 1.438 -1.238 -1.330", "H -1.786 -1.939 2.274", "H 1.938 1.088 -0.402", "H 0.439 1.519 -0.903", "H 1.164 2.346 0.315", "H -1.323 -0.210 -3.281", "H 1.699 -1.894 -2.730", "H 2.326 -0.042 2.993", "H -2.376 1.112 0.702", "H -0.968 2.446 1.701", "H 0.092 -0.292 -2.610", "H -1.330 -0.173 -1.132"], "saddle 2": ["O 0.160 1.914 1.223", "Hf 0.947 0.043 0.449", "O 1.969 0.856 -1.091", "O 1.211 -1.924 -0.087", "N -0.849 -0.828 1.763", "O -0.882 0.263 -0.907", "O -0.606 0.341 -2.328", "O -1.821 2.320 -0.089", "O 2.312 0.039 1.926", "O 0.234 -2.201 -2.580", "H -0.911 2.276 0.610", "H 0.068 2.034 2.179", "H 1.015 -2.692 0.466", "H -1.703 -0.941 1.209", "H -0.636 -1.749 2.156", "H -1.095 -0.223 2.551", "H -0.492 -2.843 -2.564", "H -1.696 3.061 -0.702", "H 1.479 0.956 -1.923", "H -0.352 -0.604 -2.526", "H 2.515 0.761 2.536", "H -1.472 1.339 -0.617", "H 0.604 -2.199 -1.654"], "intermediate 2": ["O -1.901 0.959 0.822", "Hf -0.383 -0.356 0.270", "O 0.239 0.634 -1.459", "O -0.369 -1.406 2.014", "N 1.857 -1.216 0.169", "O -1.907 -1.385 -0.721", "O -0.722 -2.222 -0.972", "O 0.006 -1.269 -3.304", "O -0.875 3.307 1.430", "O 0.865 1.279 1.336", "H -2.776 0.836 0.428", "H 0.120 -0.436 -2.761", "H 0.336 -1.894 2.456", "H 1.874 -2.237 0.237", "H 2.454 -0.868 0.923", "H 1.091 1.087 -1.518", "H 2.329 -0.977 -0.707", "H -0.490 -2.021 -1.936", "H -0.720 -1.085 -3.919", "H -1.449 2.514 1.220", "H -1.138 3.592 2.318", "H 0.370 2.136 1.457", "H 1.189 1.028 2.216"], "saddle 3": ["O -1.971 1.041 0.675", "Hf -0.493 -0.363 0.241", "O 0.230 0.552 -1.603", "O -0.619 -1.320 2.025", "N 1.739 -1.229 0.274", "O -1.984 -1.333 -0.818", "O -0.750 -2.135 -0.991", "O 0.006 -1.301 -3.124", "O -1.038 3.218 1.785", "O 0.766 1.330 1.209", "H -2.871 0.890 0.357", "H 0.209 -0.329 -2.516", "H 0.019 -1.904 2.453", "H 2.287 -0.955 -0.545", "H 1.729 -2.252 0.286", "H 1.071 1.031 -1.611", "H 2.276 -0.936 1.095", "H -0.367 -1.849 -2.145", "H 0.862 -1.685 -3.371", "H -1.585 2.469 1.403", "H -1.280 3.266 2.723", "H 1.525 1.665 0.706", "H 0.241 2.129 1.494"], "intermediate 3": ["O -1.898 0.946 0.899", "Hf -0.450 -0.480 0.403", "O 0.132 0.635 -1.520", "O -0.500 -1.400 2.203", "N 1.803 -1.256 0.251", "O -1.963 -1.410 -0.635", "O -0.681 -2.152 -0.818", "O 0.106 -1.390 -3.236", "O -0.879 3.264 1.561", "O 0.850 1.256 1.243", "H -2.803 0.808 0.588", "H 0.189 0.025 -2.310", "H 0.020 -2.182 2.431", "H 2.271 -0.953 -0.608", "H 1.819 -2.279 0.239", "H 0.921 1.199 -1.530", "H 2.402 -0.965 1.028", "H -0.237 -1.823 -2.400", "H -0.634 -1.400 -3.861", "H -1.454 2.469 1.346", "H -1.073 3.486 2.484", "H 1.695 1.493 0.830", "H 0.365 2.111 1.414"], "saddle 4": ["O -1.976 0.750 2.143", "Hf -0.612 -0.337 1.133", "O -1.775 -1.997 1.039", "O 0.485 -1.304 -0.649", "N -2.631 0.265 -1.225", "O 1.236 0.169 1.952", "O 0.644 -1.075 2.549", "O -0.319 1.433 -0.216", "O 2.926 -0.415 0.008", "O 1.970 1.609 -1.569", "H -1.953 1.715 2.202", "H -1.477 -2.912 1.131", "H 1.464 -1.142 -0.587", "H -2.505 0.075 -2.222", "H -3.377 0.960 -1.150", "H -3.002 -0.598 -0.818", "H 0.364 -2.263 -0.723", "H 2.415 2.460 -1.436", "H -1.078 1.257 -0.829", "H 2.442 -0.225 0.865", "H 3.734 -0.901 0.226", "H 0.519 1.523 -0.758", "H 2.505 0.952 -1.066"], "the products' complex": ["O -1.130 -0.831 -2.255", "Hf 0.105 0.649 -0.897", "O -1.741 0.740 0.118", "O 1.235 1.833 0.346", "N 1.114 0.754 2.851", "O -0.648 -1.052 1.618", "O 0.296 -1.035 0.506", "O -0.475 -3.099 -0.974", "O 1.650 -0.254 -1.879", "O -0.370 2.114 -2.224", "H -0.976 -1.762 -1.934", "H -2.028 1.605 0.445", "H 1.282 2.792 0.228", "H 1.995 0.331 3.161", "H 0.766 1.379 3.584", "H -2.089 -0.692 -2.218", "H 0.411 0.008 2.648", "H -0.097 -2.416 -0.345", "H 0.292 -3.557 -1.349", "H 1.257 1.283 1.944", "H 1.633 -1.067 -2.400", "H -1.314 -0.380 1.281", "H -1.169 2.656 -2.253"]}, "run_times": ["search by a learned potential (OrbMol-v2) plus a model of solvation, 7 runs (10 to 23 atoms): 53 to 1,461 s each on 16 vCPUs (AMD EPYC).", "convergence of saddles, with the descents to their ends, by B3LYP-D4 in C-PCM water, in PySCF, 14 runs (23 atoms): 243 to 728 s each on 8 vCPUs (AMD EPYC, Intel Xeon).", "relaxation of the lowest candidates by B3LYP-D4 in C-PCM water, in PySCF, 6 runs (23 atoms): 310 to 457 s each on 8 vCPUs (AMD EPYC, Intel Xeon).", "vibrations by B3LYP-D4 in C-PCM water, in PySCF, 11 runs (23 atoms): 425 to 859 s each on 16 vCPUs (AMD EPYC, Intel Xeon).", "def2-TZVPD single points in PySCF, in four functionals in SMD water, and in ωB97M-V also in C-PCM and a vacuum, 22 runs (4 to 23 atoms): 14 to 874 s each on 4 vCPUs (AMD EPYC, Intel Xeon).", "search by a learned potential (OrbMol-v2) plus a model of solvation, 4 runs (4 to 10 atoms): 14 to 349 s each on 4 vCPUs (AMD EPYC).", "relaxation of the lowest candidates by B3LYP-D4 in C-PCM water, in PySCF, 6 runs (4 to 13 atoms): 19 to 279 s each on 4 vCPUs (AMD EPYC, Intel Xeon).", "vibrations by B3LYP-D4 in C-PCM water, in PySCF, 6 runs (4 to 13 atoms): 12 to 259 s each on 4 vCPUs (AMD EPYC, Intel Xeon)."]}